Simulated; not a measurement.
{"material": "amorphous SiO₂/largely crystalline HfO₂ with an oxide layer of 50% In and 50% Na", "family": "dipole layers between amorphous silica and largely crystalline hafnia", "design": {"dopant": "Na", "codopant": "In", "share": 50}, "added_cations_1e14_per_cm2": {"In": 3.63, "Na": 3.63}, "method": "Learned potentials made this structure. NEP89 quenched the two films, and PET-MAD relaxed them, and then, with every mass set to 25 u, melted the middle of the stack at 5000 K, held it at 3200 K for 4.5 ps, cooled it to 1400 K in 9 ps and then to 100 K, and relaxed it. r²SCAN at 500 eV (PAW, Γ point, dipole correction) then relaxed it for up to 12 steps, towards 0.12 eV/Å. Atoms tagged 0 stayed where the potentials put them, and those tagged 2 moved as one body. The undoped stacks' and crystalline oxides' values were calculated beforehand in the DFT code, with the same PAW files. A threshold shift is the vacuum step of a blank, which is the same stack with a layer of HfO₂, less this stack's.", "check_against_measurements": "This method missed its check: for six elements, differences between mean shifts were 0.32 V off, where 0.25 was allowed and predicting no change gives 0.44. That supports a large change's direction, and not its size. The other quantities are unchecked. No measured shift was compared for In. No measured shift was compared for Na.", "limits": "There is no silicon channel, gate metal or fixed charge, and the layer was put at the interface by hand. The potentials have no explicit long-range electrostatics. PET-MAD's energies favour large dipoles more than r²SCAN's do, so it probably exaggerates differences between layers. The slab's free faces can set its gap. The melt's height is fixed by an assumed volume for each oxide, which the added thickness mostly repeats.", "note": "This is one small glass. Its step scatters from glass to glass by 0.6 to 1.2 V, depending on the layer, so only the mean of many is a prediction. A state's shares are as the DFT code divides it among the atoms, and another division would give other shares.", "zero_of_the_shifts": "The blank only adds HfO₂ to HfO₂, which should shift nothing, yet its vacuum step lies 0.26 ± 0.05 V from that of the stack with no layer, for an unknown cause. So the zero of these shifts is unsure by about that much, and those from the blank were mostly more negative than the measured ones.", "threshold_shift_of_all_cells_V": {"mean": -0.918, "standard_error": 0.085, "cells": 128, "mean_from_the_stack_with_no_layer": -0.653}, "r2SCAN": {"vacuum_step_hafnia_less_silica_eV": -0.604, "slab_gap_eV": 4.087, "highest_filled_state_shares": {"O": 0.95, "Si": 0.0, "Hf": 0.03, "Na": 0.01, "In": 0.01}, "lowest_empty_state_shares": {"O": 0.58, "Si": 0.05, "Hf": 0.1, "Na": 0.06, "In": 0.21}, "threshold_shift_V": -1.091, "largest_force_left_eV_per_angstrom": 0.055, "dopants": {"In": {"effective_coordination_number": 4.96, "oxygen_bond_angstrom": 2.123, "share_of_its_oxygens_on_Si": 0.5, "share_of_its_oxygens_on_Hf": 0.6}, "Na": {"effective_coordination_number": 4.55, "oxygen_bond_angstrom": 2.39, "share_of_its_oxygens_on_Si": 0.85, "share_of_its_oxygens_on_Hf": 0.35}}, "Si_O_Si_bridges": 42, "oxygens_on_one_Si": 12, "O_O_bonds": 0}, "structure_from_the_learned_potentials": {"cell_angstrom": [10.5, 10.5, 29.0], "elements": "O O O O O Si Si O O O O O O O Si O O Si O O O Si Si Si Si O O Si O O O Si O Si O O O O O O O Si O O O Si O Si O O Si Si O O Si O Si O O Si Si O O O Si O Si O O Si O Si O O O O Hf Hf O Hf Hf O O O O O O O O Hf O O Hf Hf O Hf O Hf Hf O O O Hf O Hf Hf O Hf O Hf O O O O Hf O Hf Hf O Hf O Hf O Hf O O O O O O O O O O O O O O O Hf Hf Hf O O Na In In O In O O O O O O Na Na O In Na", "tags": "0001000011000001111000010111010011111001001001101011111011010011100111102112122122111112222121222111112112221121221212221112111222121122212121121111111111111111", "positions_angstrom": [[8.595, 2.858, 5.423], [7.49, 2.323, 7.733], [4.572, 2.184, 8.017], [5.278, 6.197, 11.452], [8.938, 7.068, 8.674], [7.246, 3.088, 6.324], [4.482, 1.883, 6.428], [7.182, 4.684, 6.606], [3.708, 4.263, 12.543], [6.092, 1.075, 10.154], [0.291, 10.341, 8.087], [3.583, 8.041, 5.971], [9.866, 8.601, 6.381], [5.073, 6.066, 6.535], [10.054, 2.414, 6.025], [7.024, 3.565, 11.481], [2.016, 8.593, 10.32], [4.658, 1.508, 9.598], [9.633, 3.865, 12.163], [5.875, 2.416, 5.744], [7.478, 7.368, 6.573], [3.532, 6.531, 6.575], [8.811, 2.454, 8.655], [5.677, 7.794, 11.374], [6.568, 6.095, 7.11], [8.826, 3.751, 9.579], [3.526, 0.387, 9.999], [9.473, 2.886, 13.468], [2.935, 6.519, 8.096], [3.523, 5.037, 10.046], [10.207, 0.818, 5.687], [3.209, 9.513, 6.559], [2.708, 6.644, 11.989], [10.182, 9.227, 12.058], [0.792, 10.348, 12.492], [0.34, 2.094, 13.965], [9.024, 1.159, 9.57], [2.65, 5.409, 5.761], [6.499, 6.269, 8.731], [2.201, 2.077, 12.166], [4.184, 0.282, 6.183], [2.167, 3.931, 6.302], [1.175, 6.031, 9.929], [8.343, 9.506, 8.2], [10.048, 2.59, 7.635], [7.754, 6.77, 9.743], [6.444, 0.112, 13.895], [9.527, 10.202, 9.097], [8.286, 5.791, 10.885], [0.786, 3.398, 5.599], [3.809, 5.534, 11.58], [1.454, 1.134, 13.258], [9.77, 9.444, 10.494], [4.572, 8.543, 10.441], [1.519, 7.219, 11.031], [2.064, 4.099, 7.937], [3.339, 9.307, 9.74], [2.535, 0.581, 14.307], [1.741, 9.798, 5.963], [8.437, 4.19, 11.108], [8.673, 8.107, 7.405], [3.147, 9.31, 8.161], [0.359, 7.708, 12.033], [5.756, 8.34, 12.857], [6.401, 0.451, 15.471], [3.262, 2.797, 5.898], [2.335, 5.307, 9.007], [7.084, 7.976, 10.568], [4.131, 2.753, 10.492], [3.695, 2.694, 12.068], [9.101, 9.149, 13.208], [0.245, 10.005, 6.497], [3.924, 2.705, 23.51], [5.007, 2.685, 19.868], [7.555, 9.883, 16.066], [1.482, 2.705, 23.571], [8.659, 0.913, 19.475], [2.631, 4.454, 23.145], [9.132, 7.954, 21.556], [0.848, 9.838, 18.162], [0.043, 6.203, 22.046], [9.172, 9.709, 23.507], [4.992, 6.196, 19.95], [7.691, 2.831, 19.38], [5.036, 4.514, 17.954], [5.034, 9.797, 19.739], [8.456, 1.696, 13.187], [9.172, 2.708, 23.509], [6.73, 2.706, 23.564], [2.63, 0.954, 23.144], [6.411, 0.956, 21.746], [7.694, 6.124, 19.764], [7.877, 4.456, 23.138], [3.59, 4.479, 19.374], [1.482, 9.702, 23.57], [0.045, 2.706, 22.041], [9.134, 0.962, 21.553], [0.946, 2.76, 18.379], [3.619, 1.074, 19.426], [7.779, 9.514, 19.57], [7.867, 6.723, 14.969], [9.982, 0.986, 17.914], [2.631, 7.953, 23.147], [10.199, 2.725, 19.956], [8.86, 5.354, 15.91], [5.293, 6.206, 22.036], [6.407, 4.456, 21.747], [7.878, 7.955, 23.139], [0.121, 6.184, 16.021], [6.149, 2.683, 17.914], [3.884, 0.956, 21.559], [2.502, 9.62, 19.344], [6.731, 6.207, 23.562], [3.924, 9.708, 23.516], [8.986, 7.861, 19.441], [3.882, 7.96, 21.56], [3.77, 8.032, 19.483], [7.88, 0.956, 23.136], [1.159, 0.955, 21.755], [0.046, 9.704, 22.04], [10.265, 6.106, 19.849], [8.865, 4.456, 19.426], [2.435, 2.724, 19.815], [5.293, 2.706, 22.038], [10.042, 4.201, 17.783], [2.597, 6.443, 19.145], [2.163, 4.288, 17.88], [1.157, 4.457, 21.759], [1.484, 6.204, 23.577], [3.927, 6.206, 23.513], [10.225, 9.765, 19.954], [6.732, 9.707, 23.564], [4.443, 1.58, 17.676], [2.021, 1.13, 17.837], [9.128, 4.462, 21.554], [3.88, 4.46, 21.557], [9.172, 6.205, 23.518], [5.139, 10.114, 16.16], [1.159, 7.95, 21.758], [6.471, 9.402, 17.951], [5.293, 9.707, 22.041], [6.282, 6.173, 18.325], [7.0, 0.845, 18.246], [6.409, 7.957, 21.748], [4.307, 10.088, 13.16], [6.681, 1.596, 12.177], [0.935, 6.088, 17.912], [9.077, 3.761, 14.773], [3.193, 0.319, 16.222], [6.585, 1.985, 15.962], [7.61, 7.704, 17.818], [4.743, 1.821, 12.873], [10.42, 8.041, 18.038], [7.56, 4.765, 17.474], [5.042, 7.833, 17.916], [0.63, 8.057, 14.91], [5.725, 4.227, 9.688], [1.807, 9.285, 16.502], [7.401, 8.558, 14.167], [9.044, 1.371, 15.796]]}, "structure_after_r2SCAN": {"cell_angstrom": [10.5, 10.5, 29.0], "elements": "O O O O O Si Si O O O O O O O Si O O Si O O O Si Si Si Si O O Si O O O Si O Si O O O O O O O Si O O O Si O Si O O Si Si O O Si O Si O O Si Si O O O Si O Si O O Si O Si O O O O Hf Hf O Hf Hf O O O O O O O O Hf O O Hf Hf O Hf O Hf Hf O O O Hf O Hf Hf O Hf O Hf O O O O Hf O Hf Hf O Hf O Hf O Hf O O O O O O O O O O O O O O O Hf Hf Hf O O Na In In O In O O O O O O Na Na O In Na", "tags": "0001000011000001111000010111010011111001001001101011111011010011100111102112122122111112222121222111112112221121221212221112111222121122212121121111111111111111", "positions_angstrom": [[8.595, 2.858, 5.423], [7.49, 2.323, 7.733], [4.572, 2.184, 8.017], [5.274, 6.191, 11.417], [8.938, 7.068, 8.674], [7.246, 3.088, 6.324], [4.482, 1.883, 6.428], [7.182, 4.684, 6.606], [3.705, 4.264, 12.527], [6.076, 1.057, 10.096], [0.291, 10.341, 8.087], [3.583, 8.041, 5.971], [9.866, 8.601, 6.381], [5.073, 6.066, 6.535], [10.054, 2.414, 6.025], [6.992, 3.573, 11.461], [1.993, 8.609, 10.316], [4.637, 1.504, 9.578], [9.617, 3.879, 12.099], [5.875, 2.416, 5.744], [7.478, 7.368, 6.573], [3.532, 6.531, 6.575], [8.811, 2.454, 8.655], [5.641, 7.793, 11.334], [6.568, 6.095, 7.11], [8.783, 3.77, 9.548], [3.502, 0.393, 10.002], [9.396, 2.808, 13.314], [2.935, 6.519, 8.096], [3.513, 5.035, 10.046], [10.207, 0.818, 5.687], [3.209, 9.513, 6.559], [2.706, 6.658, 11.974], [10.113, 9.219, 12.033], [0.668, 10.418, 12.339], [0.283, 2.122, 13.879], [9.037, 1.162, 9.571], [2.65, 5.409, 5.761], [6.499, 6.269, 8.731], [2.137, 2.137, 12.066], [4.184, 0.282, 6.183], [2.167, 3.931, 6.302], [1.171, 6.042, 9.921], [8.343, 9.506, 8.2], [10.048, 2.59, 7.635], [7.744, 6.786, 9.739], [6.434, 0.116, 13.752], [9.527, 10.202, 9.097], [8.261, 5.808, 10.884], [0.786, 3.398, 5.599], [3.804, 5.542, 11.573], [1.364, 1.165, 13.117], [9.693, 9.379, 10.466], [4.552, 8.522, 10.377], [1.51, 7.231, 11.023], [2.064, 4.099, 7.937], [3.316, 9.317, 9.734], [2.441, 0.562, 14.124], [1.741, 9.798, 5.963], [8.4, 4.205, 11.075], [8.673, 8.107, 7.405], [3.147, 9.31, 8.161], [0.354, 7.722, 12.03], [5.652, 8.337, 12.812], [6.104, 0.38, 15.308], [3.262, 2.797, 5.898], [2.335, 5.307, 9.007], [7.061, 7.994, 10.554], [4.127, 2.76, 10.462], [3.656, 2.701, 12.028], [9.078, 9.067, 13.23], [0.245, 10.005, 6.497], [3.363, 2.616, 23.261], [4.457, 2.597, 19.616], [7.218, 9.813, 15.98], [0.922, 2.615, 23.321], [8.146, 0.827, 19.226], [2.071, 4.364, 22.896], [8.571, 7.864, 21.307], [0.33, 9.748, 17.894], [-0.517, 6.114, 21.797], [8.612, 9.619, 23.257], [4.46, 6.108, 19.692], [7.16, 2.75, 19.154], [4.52, 4.411, 17.717], [4.502, 9.698, 19.508], [8.526, 1.552, 12.86], [8.611, 2.619, 23.259], [6.17, 2.616, 23.314], [2.07, 0.864, 22.894], [5.851, 0.867, 21.496], [7.157, 6.031, 19.522], [7.317, 4.366, 22.888], [3.073, 4.376, 19.131], [0.922, 9.613, 23.32], [-0.516, 2.616, 21.791], [8.574, 0.872, 21.303], [0.432, 2.663, 18.141], [3.082, 0.975, 19.194], [7.264, 9.418, 19.349], [7.551, 6.592, 14.773], [9.471, 0.902, 17.658], [2.07, 7.863, 22.897], [9.659, 2.636, 19.701], [8.466, 5.165, 15.708], [4.733, 6.117, 21.787], [5.847, 4.367, 21.497], [7.318, 7.865, 22.889], [-0.286, 6.015, 15.771], [5.663, 2.603, 17.692], [3.323, 0.867, 21.309], [1.972, 9.522, 19.09], [6.171, 6.117, 23.312], [3.364, 9.619, 23.266], [8.463, 7.773, 19.183], [3.322, 7.87, 21.31], [3.243, 7.937, 19.236], [7.32, 0.867, 22.886], [0.599, 0.865, 21.505], [-0.514, 9.614, 21.79], [9.734, 6.02, 19.596], [8.329, 4.371, 19.182], [1.894, 2.621, 19.582], [4.733, 2.616, 21.788], [9.521, 4.12, 17.538], [2.073, 6.358, 18.905], [1.652, 4.191, 17.656], [0.597, 4.367, 21.51], [0.924, 6.114, 23.327], [3.366, 6.117, 23.263], [9.707, 9.68, 19.686], [6.172, 9.617, 23.315], [3.959, 1.431, 17.44], [1.513, 1.042, 17.6], [8.568, 4.372, 21.304], [3.32, 4.37, 21.307], [8.612, 6.116, 23.268], [4.791, 10.018, 15.832], [0.599, 7.86, 21.508], [5.956, 9.311, 17.755], [4.732, 9.617, 21.791], [5.762, 6.08, 18.072], [6.453, 0.754, 18.078], [5.849, 7.867, 21.498], [4.227, 10.059, 13.13], [6.631, 1.575, 12.094], [0.434, 6.001, 17.684], [8.748, 3.554, 14.596], [2.812, 0.186, 16.065], [6.218, 1.918, 15.797], [7.086, 7.614, 17.59], [4.688, 1.8, 12.819], [9.9, 7.953, 17.764], [7.052, 4.669, 17.238], [4.515, 7.757, 17.667], [0.296, 7.863, 14.691], [5.709, 4.24, 9.686], [1.371, 9.201, 16.261], [7.293, 8.513, 14.112], [8.721, 1.207, 15.477]]}, "run_times": ["melt and quench of 2 cells with the learned potential PET-MAD, 64 runs (160 atoms): 1,886 to 6,805 s each on 4 vCPUs (AMD EPYC, Intel Xeon).", "r²SCAN relaxation, 128 runs (160 atoms): 115 to 591 s each on 16 vCPUs (AMD EPYC, Intel Xeon).", "HSE06 single point, 4 runs (160 atoms): 429 to 851 s each on 16 vCPUs (AMD EPYC, Intel Xeon)."]}